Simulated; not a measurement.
{"formula": "Mg2Si", "space_group": "Fm-3m", "property": "point defect", "of": {"defect": "interstitial H"}, "method": {"name": "HSE06 supercell at one k-point, with the atoms relaxed from where r²SCAN left them after a search in PBEsol, and corrected for its size, with r²SCAN's changes of energy in a larger supercell of 108 atoms", "program": "VASP 6.6.1, with our DFT code for the band gap and the permittivities, our DFT code for the step to the valence-band top, and pydefect 0.10.1 for the correction", "known_error": "Hydrogen's levels were 0.09 eV from measured ones on average in eight semiconductors; those tests had no larger supercell and no relaxation in the hybrid. Any check of this hybrid's levels against measurement, here or in the notes, used r²SCAN's step from the supercell's highest filled level to the valence-band top. None was repeated with the hybrid's own step, which is used here. That step is calculated in our DFT code, and is taken to be the same in VASP."}, "notes": ["Charges from +1 to −1 were calculated, in a supercell of 48 atoms whose images lie 11.0 Å apart. There, at one mean-value k-point, away from Γ, VASP relaxed nine defect structures with PBEsol, and then, with r²SCAN, the best at each charge that the defect held. A relaxation stops, often at its first step in the second functional, once it is predicted to gain under 4 meV more in the first or 8 meV in the second, and that gain is counted. One that runs out of steps may have up to 50 meV left. The size correction (after Kumagai and Oba) uses a static permittivity of 19.7.", "Only the nearest neighbours are listed, so longer bonds may be left out."], "caution": "Some of these results are doubtful; see the notes after them.", "structure": {"cell": {"a": 6.338}, "sites": [["Mg", "8c", 0.25, 0.25, 0.25], ["Si", "4a", 0, 0, 0]], "relaxed_in": "r²SCAN", "starting_structure": "a measured one from the Crystallography Open Database"}, "values": {"host_band_gap_eV": 0.56, "stable_charges": [1, -1], "further_charges_may_be_stable": true, "transition_levels": [{"charges": "+1/-1", "above_valence_band_eV": 0.45, "below_conduction_band_eV": 0.11}]}, "ground_state": {"method": "r²SCAN", "program": "our DFT code", "energy_above_hull_meV_per_atom": 0, "magnetic_order": "none"}, "notes_on_the_results": {"notes": ["VASP then relaxed the perfect cell and two of the defect's structures in HSE06, on the same lattice. The perfect cell's atoms hardly moved. The valence-band top is the perfect cell's highest level, moved by HSE06's own step from its k-point to the true top, and the gap of 0.6 eV is HSE06's by our DFT code. The step from the perfect cell's highest filled level to the valence-band top is 0.50 eV, by two HSE06 runs in our DFT code on r²SCAN's structures: the perfect supercell at its one k-point, and the crystal's own cell on a k-mesh. Having only one k-point shifts that level, usually downwards through the exact exchange, and counting the step from it cancels that error.", "With r²SCAN, VASP also relaxed the states that are stable or nearly so in a larger supercell, of 108 atoms whose images lie 14.2 Å apart, and corrected them likewise. That changed their energies by 0.00 eV at +1 and −0.04 eV at −1. HSE06 wasn't run in that cell, and its energies at those charges are given the same changes.", "As the Fermi level rises through the gap, the defect's charge goes from +1 to −1. (+1/−1) lies 0.45 eV above the valence-band top and 0.11 eV below the conduction-band bottom. It takes more than one electron at once, but there the charge 0 lies 0.10 eV higher by a hydrogen-like estimate, so near that a negative U isn't shown.", "Counting from the valence-band top, the study from r²SCAN's energies, in the same gap, has (+1/−1) at 0.52 eV.", "At a charge of +1, it has 1 Si at 1.56 Å. At a charge of −1, it has 8 Mg at 2.63 to 2.70 Å and 3 Si at 3.20 Å.", "The defect's own relaxation in HSE06 gained 0.00 eV at +1 and 0.00 eV at −1.", "From H₂ gas at 1000 K and 1 bar, whatever else that would form, H⁺ costs 1.21 eV with the Fermi level at the valence-band top.", "The level (+1/−1) lies so near the conduction-band bottom that the charge −1 may not be stable.", "The remaining notes are on the crystal's structure and ground state.", "In r²SCAN, a gap as narrow as this crystal's is often half the real one, or less."]}, "run_times": {"this_property": ["Our DFT code, r²SCAN single point (3 atoms, 5×5×5 k-mesh): 4 s on 4 vCPUs (AMD EPYC).", "Our DFT code, HSE06 single point with band energies (3 atoms, 6×6×6 k-mesh, bands at 1 k-point): 7 s on 16 vCPUs (AMD EPYC).", "Our DFT code, r²SCAN single point with band energies (3 atoms, 7×7×7 k-mesh, bands at 4 k-points): 4 s on 4 vCPUs (AMD EPYC).", "Our DFT code, r²SCAN DFPT Γ-point phonons, permittivity and Born charges with their ground state (3 atoms, 6×6×6 k-mesh, 9×9×9 k-mesh for the density and further k-points of its own for the field's response): 16 s on 4 vCPUs (AMD EPYC).", "pydefect, finite-size charge corrections, 13 runs: 2 to 3 s each on 4 vCPUs (AMD EPYC), summing to 37 s.", "Our DFT code, HSE06 single point of the perfect supercell for the step to the valence-band top (48 atoms, 1 k-point): 83 s on 16 vCPUs (Intel Xeon).", "Our DFT code, HSE06 single point with band edges for the step to the valence-band top (3 atoms, 392 k-points): 61 s on 16 vCPUs (Intel Xeon).", "Its runs, timed or not, include those on the perfect crystal, and the semilocal search for the defect's structures."]}}